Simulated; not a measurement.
{"formula": "Fe2GeS4", "space_group": "Pnma", "property": "effective masses", "method": {"name": "r²SCAN without spin–orbit coupling or phonons, as the bare bands' conductivity masses, averaged over each edge's carriers at 300 K", "program": "The DFT code and BoltzTraP2 26.3.1", "known_error": "We have no test on magnets or on bands as narrow as its holes', whose masses depend strongly on the functional, and whose real carriers often hop as small polarons."}, "notes": ["A carrier's mass is the harmonic mean over directions.", "The distance to the next band is the least at one k-point, among the states within 0.1 eV of the edge.", "The moments are held in their order, which a real crystal may have lost at 300 K. Another order, even of nearly the same energy, can halve or double a heavy mass.", "Values are capped at 50 mₑ. A heavier mass is only rough, and the interpolation's noise can make it far too light.", "Coordinates of k are in the reciprocal axes of the conventional cell.", "The remaining notes are on the crystal's structure and ground state.", "A real form can lie above another if it is made at high pressure or temperature. DFT can also misrank two forms, as r²SCAN puts rutile above anatase, and hcp Co above bcc.", "r²SCAN's large moments can open a gap in a chalcogenide or pnictide of Fe, Co or Ni that is really a metal, as FeSe is, though a real gap may also be over twice as wide.", "r²SCAN can choose the wrong magnetic order, or give one to a crystal that really has none."], "caution": "Some of these results are doubtful; see the notes after them.", "values": {"electron_mass_mₑ": 1.1, "electron_masses_by_direction_mₑ": {"along b": 0.57, "along c": 0.97, "along a": "over 50"}, "electron_density_of_states_mass_mₑ": 1.6, "effective_density_of_conduction_states_at_300_K_per_cm3": 5.2e+19, "conduction_bottom_at": "Γ", "distance_to_the_next_conduction_band_of_its_spin_eV": 0.39, "hole_mass_mₑ": 6.8, "hole_masses_by_direction_mₑ": {"along b": 4.3, "along c": 8.2, "along a": 12}, "hole_density_of_states_mass_mₑ": 8.5, "effective_density_of_valence_states_at_300_K_per_cm3": 6.2e+20, "valence_top_at": "near k = (0.01, 0.22, 0.5)", "distance_to_the_next_valence_band_of_its_spin_eV": 0.0}, "structure": {"cell": {"a": 12.36, "b": 7.164, "c": 5.915}, "sites": [["Fe", "4a", 0, 0, 0], ["Fe", "4c", 0.2274, 0.25, 0.4912], ["Ge", "4c", 0.4119, 0.25, 0.9199], ["S", "4c", 0.0756, 0.25, 0.7444], ["S", "4c", 0.4072, 0.25, 0.2948], ["S", "8d", 0.1664, 0.5061, 0.2498]], "relaxed_in": "r²SCAN", "starting_structure": "a measured one from the Crystallography Open Database"}, "ground_state": {"method": "r²SCAN", "program": "dft", "energy_above_hull_meV_per_atom": 42, "magnetic_order": "antiferromagnetic"}, "notes_on_the_results": {"notes": ["Electrons, whose edge lies at Γ: 0.57 mₑ along b, 0.97 along c and 140 along a, with a harmonic mean of 1.07. Their density-of-states mass, with all bands and valleys, is 1.62 mₑ. At the edge's own wavevector, the next band of its spin lies 0.51 eV higher. Among the states within 0.1 eV of the edge, that vertical distance falls to about 0.39 eV.", "HSE06 puts the valence top at Γ, so the holes' masses may differ from these.", "The gap of these bands, 0.33 eV, is well under HSE06's, 2.09, but HSE06 can overstate the gaps of such compounds, so either may be the nearer.", "The real crystal may be a metal, without these band edges.", "The remaining notes are on the crystal's structure and ground state.", "The crystal lies 42 meV per atom above another structure of this formula, one from our own calculations in space group P-42m."]}, "run_times": {"this_property": ["r²SCAN single point with band energies, 6 runs (28 atoms, 80 k-points, spin-polarised): from 31 s (bands at 1 k-point) to 2.2 min (bands at 320 k-points) on 16 vCPUs (AMD EPYC), summing to 9.2 min.", "BoltzTraP2, band interpolation and Boltzmann transport (28 atoms, 18 bands, 512 irreducible k-points): 7 s on 4 vCPUs (Intel Xeon).", "Together these used 2.5 vCPU-hours."]}}